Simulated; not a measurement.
{"formula": "InAs", "space_group": "F-43m", "property": "point defect", "of": {"defect": "Se on As's site"}, "method": {"name": "HSE06 supercell at one k-point, with the atoms relaxed from where r²SCAN+rVV10 left them after a search in PBEsol, and corrected for its size, with r²SCAN+rVV10's changes of energy in a larger supercell of 128 atoms", "program": "VASP 6.6.1, with our DFT code for the band gap and the permittivities, and pydefect 0.10.1 for the correction", "known_error": "Twenty donors' levels were 0.13 eV from measured ones on average, but the eight deeper than 0.1 eV were 0.3 off and the worst 1.2; those tests had no larger supercell and no relaxation in the hybrid."}, "notes": ["A shallow level's depth isn't the hybrid's own, since the model takes its mass and permittivity from the study in r²SCAN."], "caution": "Some of these results are doubtful; see the notes after them.", "structure": {"cell": {"a": 6.082}, "sites": [["In", "4a", 0, 0, 0], ["As", "4c", 0.25, 0.25, 0.25]], "relaxed_in": "r²SCAN+rVV10", "starting_structure": "a measured one from the Crystallography Open Database"}, "values": {"host_band_gap_eV": 0.43, "stable_charges": [1, 0], "further_charges_may_be_stable": true, "transition_levels": [{"charges": "+1/0", "above_valence_band_eV": 0.43, "below_conduction_band_eV": 0.0, "kind": "shallow donor"}]}, "ground_state": {"method": "r²SCAN+rVV10", "program": "our DFT code", "energy_above_hull_meV_per_atom": 0, "magnetic_order": "none"}, "notes_on_the_results": {"notes": ["Charges from +1 to −1 were calculated, in a supercell of 54 atoms whose images lie 12.9 Å apart. There, at one mean-value k-point, away from Γ, VASP relaxed seven defect structures with PBEsol, and then, with r²SCAN+rVV10, the best at each charge that the defect held. A relaxation stops, often at its first step in the second functional, once it is predicted to gain under 4 meV more in the first or 8 meV in the second, and that gain is counted. One that runs out of steps may have up to 50 meV left. The size correction (after Kumagai and Oba) uses a static permittivity of 14.9, from our DFT code's perturbation theory with r²SCAN. That functional gives this crystal a direct gap of only 0.15 eV, so the permittivity is a rough one, from a coarse k-mesh that avoids the points of high symmetry.", "VASP then relaxed the perfect cell and three of the defect's structures in HSE06, on the same lattice but without dispersion forces. The perfect cell's atoms hardly moved. The valence-band top is the perfect cell's highest level, moved by r²SCAN's step from its k-point to the true top, and the gap of 0.4 eV is HSE06's by our DFT code.", "With r²SCAN+rVV10, VASP also relaxed the states that are stable or nearly so in a larger supercell, of 128 atoms whose images lie 17.2 Å apart, and corrected them likewise. That changed their energies by −0.01 eV at +1. HSE06 wasn't run in that cell, and its energies at those charges are given the same changes.", "As the Fermi level rises through the gap, the defect's charge goes from +1 to 0. (+1/0) is shallow: no deeper state of its electron was found, and a hydrogen-like model with a calculated band mass of 0.046 free-electron masses binds it by under 0.01 eV. No negative state was found to be stable in the gap.", "Counting from the valence-band top, the study from r²SCAN+rVV10's energies, in the same gap, has (+1/0) shallow, under 0.01 eV from the conduction-band bottom by a hydrogen-like model.", "At a charge of +1, it has 4 In at 2.72 to 2.76 Å, where As had 4 In at 2.63 Å.", "The defect's own relaxation in HSE06 gained 0.00 eV at +1, 0.00 eV at 0 and 0.00 eV at −1.", "A DX centre isn't ruled out, since the search has missed that deep state of charge −1 in other such donors. With so narrow a gap in r²SCAN the bands are far from parabolic, so the band mass is rough, and so is a shallow level's depth. Only the nearest neighbours are listed, so longer bonds may be left out.", "The remaining notes are on the crystal's structure and ground state.", "In r²SCAN+rVV10, a gap as narrow as this crystal's is often half the real one, or less."]}, "run_times": {"this_property": ["Our DFT code, r²SCAN single point, 2 runs (2 atoms): 2 s (6×6×6 k-mesh) and 6 s (9×9×9 k-mesh) on 4 vCPUs (AMD EPYC 9R45).", "Our DFT code, r²SCAN single point with band energies, 4 runs (2 atoms, 7×7×7 k-mesh): from 3 s (bands at 2 k-points) to 5 s (bands at 4 k-points) on 4 vCPUs, summing to 16 s.", "Our DFT code, HSE06 single point with band energies, 2 runs (2 atoms, 7×7×7 k-mesh): 5 s (bands at 1 k-point) and 17 s (bands at 2 k-points) on 16 vCPUs (AMD EPYC).", "Our DFT code, r²SCAN DFPT permittivity and Born charges with their ground state (2 atoms, 5×5×5 k-mesh): 16 s on 4 vCPUs (Intel Xeon Platinum 8488C).", "Our DFT code, r²SCAN DFPT Γ-point phonons with their ground state (2 atoms, 5×5×5 k-mesh): 31 s on 4 vCPUs (Intel Xeon Platinum 8259CL).", "pydefect, finite-size charge corrections, 10 runs: 2 to 3 s each on 4 vCPUs (AMD EPYC), summing to 23 s.", "Its runs, timed or not, include those on the perfect crystal, and the semilocal search for the defect's structures."]}}